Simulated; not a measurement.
{"reaction": "[Zn(H₂O)₆]²⁺ + C₃H₃N₂⁻ ⇌ [Zn(C₃H₄N₂)(OH)(H₂O)₃]⁺ + 2 H₂O", "what": "Binding of C₃H₃N₂⁻, to give Zn(II) with 1 × imidazole, at a net charge of +1", "ligand": {"name": "imidazole", "as_a_neutral_molecule": "C₃H₄N₂", "SMILES_without_its_movable_protons,_and_with_its_donors_numbered": "c1c[n-:1]c[n:2]1"}, "about": "An equilibrium in water at 25 °C and infinite dilution, of the sort that decides what wet etches, cleans and polishes dissolve and keep in solution. A complex here has one central atom, and is given in its lowest form found, with whatever number of bound waters that has. Ions and ligands are crossed to fill series, so many of these species would really precipitate, polymerise or react further, or form too slowly to be seen, and none of that is considered.", "series": ["Binding of C₃H₃N₂⁻, to give M(II) with 1 × imidazole, at a net charge of +1", "Binding of L, with a charge of −1, to give Zn(II) with 1 × L, at a net charge of +1", "Binding of C₃H₃N₂⁻, to give Zn(II) with n × imidazole, at a net charge of +2 − n"], "method": {"solvent": "There are two models of the water, both inside a continuum. The fuller one gives each solute 12 explicit outer waters, beyond any that are bound to its centre. The other has no outer waters. The continuum has no hydrogen bonds, and hydrates small or highly charged ions too weakly, so without outer waters a reaction that neutralises charge is often too favourable by many powers of ten.", "structures": "The learned potential OrbMol-v2, with a cheap continuum and corrections from DFT, searched the number of bound waters, the donors, the protons' places, the shape and the conformation. The lowest forms were then relaxed in B3LYP-D4 by PySCF, in C-PCM water with SMD's radii, with def2-SVP on H to F, def2-TZVP on heavier atoms (less the main groups' f functions), and diffuse functions on N, chalcogens and halogens. They were ranked by their free energy in ωB97M-V, the main method, less 8 kJ/mol for each bound water, which is our estimate of its gain from outer waters. The lowest was given outer waters, as were any close second and any likely form with one or two more bound waters, which may last only among outer ones. The lowest of those was then taken, by that method and the potential's vibrations, or by DFT's own where those were in doubt. It's used in every method. The model with no outer waters uses the form from which that cluster was begun, which needn't be its own lowest. Except under its clusters, a species is described below as it is with no outer waters.", "outer_waters": "The learned potential searched about 250 arrangements of the outer waters on that form, and B3LYP-D4 relaxed the whole of the likeliest cluster in which the solute keeps its protons and ligands. Its vibrations are from one-sided differences of DFT's forces, less the potential's estimate of their anharmonic error. A solute X has the chemical potential of X(H₂O)₁₂, less that of (H₂O)₁₂ at a twelfth of the liquid's concentration. One minimum so stands for the liquid's many arrangements. Bound waters may come off as it relaxes, which leaves more than 12 outer ones, and those further ones are subtracted at water's own chemical potential. The solute's conformation isn't searched again among the waters, so it may keep an inner hydrogen bond that they would really open. A free ligand, or an ion with only water's ligands, usually has the mean of two or three independent searches. Any CCSD(T) value with outer waters is ωB97M-V's, plus what CCSD(T) changes in the reaction without them, in which each proton is for this counted as H₃O⁺ less H₂O. There is none if a species has another form among the waters.", "free_energies": "All methods share the terms for nuclear motion: a rigid rotor with B3LYP-D4's unscaled harmonic vibrations, from differences of its forces, with Grimme's free-rotor entropy for modes under about 100 cm⁻¹. Small imaginary wavenumbers, which waters' nearly free turns often give, count as real. The terms include the spin's multiplicity and the symmetry number, which for a complex and its clusters is that of its donors on the nearest ideal polyhedron, halved if it's chiral and its ligand isn't. A linear complex has the whole molecule's, if that is larger. Other forms, conformers and orbital degeneracy aren't counted. Solutes are at 1 mol/L, and water is the pure liquid.", "energies": "Final energies are single points by PySCF, in the def2-TZVPD basis with density fitting, in SMD's continuum of water at 25 °C, with SMD18's radii for Br and I and at least 2 Å for each metal. Elements past Kr have def2's scalar-relativistic core potentials, and there is no other relativity, no spin–orbit coupling and no counterpoise correction. The second continuum is C-PCM, with 1.2 times the van der Waals radii (1.32 Å for H, and at least 2.4 Å for metals) and no surface tensions. The values in a vacuum are on the same structures. There most ions with two or more negative charges don't bind their last electrons, which only the basis holds in. CCSD(T) is a composite estimate of its basis limit in a vacuum, with ωB97M-V's solvation energy added: Hartree–Fock in quadruple zeta, MP2's correlation extrapolated from triple and quadruple zeta (both by PySCF), and Psi4's DLPNO-CCSD(T) less its local MP2 in triple zeta, with its normal cut-offs, but for a tight one on pairs and looser ones on triples. The bases are jun-cc-pV(n+d)Z for H, B to F and Al to Cl, cc-pwCVnZ for the d block, and aug-cc-pwCVnZ less its highest diffuse shell for the heavier p block, with core potentials from Cu on. The d block's outer cores and the heavier p block's d shells are correlated, and other cores are frozen. On 14 small reactions of ours, the local approximation was 0.014 eV (0.6% of their mean size) from canonical CCSD(T) on average, and at most 0.04 eV (3%), and bound every complex a little too weakly.", "water": "With outer waters, a water molecule's chemical potential is the step from (H₂O)₁₂ to (H₂O)₁₃, by the means of about 16 searches of each. Without them, it's that of one molecule in the continuum, at 55.34 mol/L.", "properties": "Charges, spins and Wiberg's bond orders are of ωB97M-V's orbitals in SMD, in intrinsic atomic orbitals that are built on the free atoms' Hartree–Fock orbitals. The frontier levels are that calculation's too, where the lowest empty one is often a diffuse state, and the dipole is about the centre of mass.", "tests": "Of 464 species that were searched again with twice the starts, 13 came out over 14 kJ/mol lower with outer waters, which is 2.5 powers of ten in a constant, and 13 as much higher. The largest fall was 25 kJ/mol. Of 925 searches of outer waters on ions that had several, 1 ended over 25 kJ/mol above their middle one, or the lower of two. Such a stray is left out, but wouldn't be noticed in a complex with a ligand, which nearly always has only one. In 189 reactions with no outer waters, ωB97M-V/def2-QZVPPD was 2.9 kJ/mol from the main method on average (4.2% of their free energies' mean size). In 189 reactions with no outer waters, ωB97M-V by Psi4 was 0.9 kJ/mol from the main method on average (1.3% of their free energies' mean size).", "runs": "The runs below include those on rival forms, whose warnings needn't apply to the forms that are used."}, "results": [{"model": "with 12 outer waters", "equation": "[Zn(H₂O)₆]²⁺ + C₃H₃N₂⁻ ⇌ [Zn(C₃H₄N₂)(OH)(H₂O)₃]⁺ + 2 H₂O", "known_error": "Against 553 binding constants that were measured, or follow from measured constants, ωB97M-V's values with 12 outer waters were 2.5 powers of ten off on average (50% of their mean size), with a mean error of +1.8. The other methods' average misses were: PBE0-D3(BJ) 3.3, r²SCAN-D4 2.9, CCSD(T) 2.5 (on 131). Between like-charged cases that differ only in the ion or the ligand, the 2741 changes were off by 67% of their measured mean size, and 92% of the 1754 of a power of ten or more had the right sign. Within one oxidation state, the 2708 changes were off by 67% of their measured mean size, and 92% of the 1736 of a power of ten or more had the right sign. The check of ωB97M-V, whose marks were 2 powers of ten, 50% and 85%, was missed. For the 270 with a ligand that we class, like this one, as binding by one donor, the mean error was +0.3, with a standard deviation of 1.9. For the 137 with this case's charges, the mean error was +1.3, with a standard deviation of 2.0. For the 45 with this ion, the mean error was +2.7, with a standard deviation of 2.1. For the 24 with this ligand, the mean error was +1.0, with a standard deviation of 1.2.", "scatter": "Independent searches of one solute's outer waters scatter by about 6 kJ/mol, which here is a standard deviation of about 1.3 in the value.", "log₁₀ K of binding": {"ωB97M-V": 11.7, "PBE0-D3(BJ)": 13.6, "r²SCAN-D4": 12.4, "CCSD(T)": 13.1}, "agreement": "The 4 methods agree in sign, and span 1.9, or 16% of ωB97M-V's value. They share the structures and the model of the water, whose errors aren't in that spread."}, {"model": "with no outer waters", "equation": "[Zn(H₂O)₆]²⁺ + C₃H₃N₂⁻ ⇌ [Zn(C₃H₄N₂)(OH)(H₂O)₃]⁺ + 2 H₂O", "known_error": "Against 553 binding constants that were measured, or follow from measured constants, ωB97M-V's values with no outer waters were 9.3 powers of ten off on average (185% of their mean size), with a mean error of +9.3. The other methods' average misses were: PBE0-D3(BJ) 10.0, r²SCAN-D4 10.1, LC-ωPBE-D3(BJ) 10.4, CCSD(T) 9.1 (on 188). Between like-charged cases that differ only in the ion or the ligand, the 2741 changes were off by 121% of their measured mean size, and 93% of the 1754 of a power of ten or more had the right sign. Within one oxidation state, the 2708 changes were off by 120% of their measured mean size, and 93% of the 1736 of a power of ten or more had the right sign. The check of ωB97M-V, whose marks were 2 powers of ten, 50% and 85%, was missed. For the 270 with a ligand that we class, like this one, as binding by one donor, the mean error was +6.9, with a standard deviation of 5.1. For the 137 with this case's charges, the mean error was +7.7, with a standard deviation of 4.2. For the 45 with this ion, the mean error was +8.0, with a standard deviation of 5.3. For the 24 with this ligand, the mean error was +1.2, with a standard deviation of 1.1.", "log₁₀ K of binding": {"ωB97M-V": 13.5, "PBE0-D3(BJ)": 14.7, "r²SCAN-D4": 13.5, "LC-ωPBE-D3(BJ)": 16.7, "CCSD(T)": 14.9}, "agreement": "The 5 methods agree in sign, and span 3.2, or 24% of ωB97M-V's value. They share the structures and the model of the water, whose errors aren't in that spread.", "in_another_continuum": {"ωB97M-V in C-PCM": 16.0}}], "free_energy's_parts_kJ_per_mol": {"ωB97M-V energy in a vacuum": -855.5, "ωB97M-V SMD solvation": 790.7, "B3LYP-D4 nuclear motion, with spin and symmetry": -11.9, "total with no outer waters": -76.8, "ωB97M-V change to the model with outer waters": 10.3, "total with 12 outer waters": -66.5}, "species": [{"species": "[Zn(H₂O)₆]²⁺", "spin": "singlet", "coordination_number": 6, "shape": "octahedral", "bonds_to_the_centre": [{"donor": "H₂O", "B3LYP-D4_lengths_Å": [2.12, 2.12, 2.121, 2.125, 2.128, 2.128], "ωB97M-V_bond_orders": [0.11, 0.11, 0.11, 0.11, 0.11, 0.11]}], "ωB97M-V_charges_e": {"Zn": 1.58, "H₂O, on average": 0.07}, "most_positive_proton": {"on": "O", "ωB97M-V_charge_e": 0.436, "B3LYP-D4_bond_length_Å": 0.971}, "ωB97M-V_levels_eV": {"highest filled": -12.048, "lowest empty": 0.319}, "ωB97M-V_dipole_D": 6.14, "ωB97M-V_SMD_solvation_energy_kJ_per_mol": -912.2, "CCSD_T1_diagnostic": 0.0096, "B3LYP-D4_zero_point_energy_kJ_per_mol": 382.4, "B3LYP-D4_symmetric_stretch_of_the_bonds_to_the_centre_cm⁻¹": 347, "symmetry_number": 24, "searched": {"relaxations by the learned potential": 264, "constitutions ranked by DFT": 9, "forms that DFT began to relax": 6}, "other_forms": [{"form": "[Zn(H₂O)₅]²⁺", "spin": "singlet", "shape": "trigonal bipyramidal", "donors": {"H₂O": 5}, "free_energy_above_it_with_no_outer_waters_kJ_per_mol": {"ωB97M-V": 15.4, "PBE0-D3(BJ)": 12.4, "r²SCAN-D4": 18.5, "LC-ωPBE-D3(BJ)": 10.0}}], "its_clusters_with_outer_waters": [{"hydrogen_bonds_given_to_the_outer_waters": 12, "hydrogen_bonds_taken_from_them": 5, "ωB97M-V_charge_on_them_e": 0.56, "B3LYP-D4_bonds_to_the_centre_Å": {"H₂O": [2.102, 2.126, 2.15, 2.161, 2.169, 2.171]}, "ωB97M-V_chemical_potential_less_that_with_no_outer_waters_kJ_per_mol": -14.2}, {"hydrogen_bonds_given_to_the_outer_waters": 12, "hydrogen_bonds_taken_from_them": 5, "ωB97M-V_charge_on_them_e": 0.54, "B3LYP-D4_bonds_to_the_centre_Å": {"H₂O": [2.125, 2.137, 2.139, 2.141, 2.162, 2.184]}, "ωB97M-V_chemical_potential_less_that_with_no_outer_waters_kJ_per_mol": -15.3}, {"hydrogen_bonds_given_to_the_outer_waters": 11, "hydrogen_bonds_taken_from_them": 4, "ωB97M-V_charge_on_them_e": 0.56, "B3LYP-D4_bonds_to_the_centre_Å": {"H₂O": [2.119, 2.123, 2.126, 2.138, 2.162, 2.198]}, "ωB97M-V_chemical_potential_less_that_with_no_outer_waters_kJ_per_mol": -17.9}]}, {"species": "C₃H₃N₂⁻", "spin": "singlet", "ωB97M-V_most_negative_donor's_charge_e": -0.58, "ωB97M-V_levels_eV": {"highest filled": -7.769, "lowest empty": 1.489}, "ωB97M-V_dipole_D": 1.73, "ωB97M-V_SMD_solvation_energy_kJ_per_mol": -265.9, "CCSD_T1_diagnostic": 0.0125, "B3LYP-D4_zero_point_energy_kJ_per_mol": 152.1, "symmetry_number": 2, "searched": {"relaxations by the learned potential": 132, "constitutions ranked by DFT": 1, "forms that DFT began to relax": 1}, "its_clusters_with_outer_waters": [{"hydrogen_bonds_given_to_the_outer_waters": 0, "hydrogen_bonds_taken_from_them": 4, "ωB97M-V_charge_on_them_e": -0.36, "ωB97M-V_chemical_potential_less_that_with_no_outer_waters_kJ_per_mol": 6.2}, {"hydrogen_bonds_given_to_the_outer_waters": 0, "hydrogen_bonds_taken_from_them": 4, "ωB97M-V_charge_on_them_e": -0.37, "ωB97M-V_chemical_potential_less_that_with_no_outer_waters_kJ_per_mol": -1.5}, {"hydrogen_bonds_given_to_the_outer_waters": 0, "hydrogen_bonds_taken_from_them": 4, "ωB97M-V_charge_on_them_e": -0.36, "ωB97M-V_chemical_potential_less_that_with_no_outer_waters_kJ_per_mol": -8.1}]}, {"species": "[Zn(C₃H₄N₂)(OH)(H₂O)₃]⁺", "spin": "singlet", "coordination_number": 5, "shape": "trigonal bipyramidal", "opposite_each_other": ["H₂O and H₂O"], "bonds_to_the_centre": [{"donor": "ring N of C₃H₄N₂", "B3LYP-D4_lengths_Å": [2.014], "ωB97M-V_bond_orders": [0.19]}, {"donor": "OH", "B3LYP-D4_lengths_Å": [1.913], "ωB97M-V_bond_orders": [0.25]}, {"donor": "H₂O", "B3LYP-D4_lengths_Å": [2.114, 2.23, 2.254], "ωB97M-V_bond_orders": [0.1, 0.07, 0.08]}], "ωB97M-V_charges_e": {"Zn": 1.54, "C₃H₄N₂": 0.12, "H₂O, on average": 0.06, "OH": -0.83}, "the_ligands'_movable_protons_are_on": {"ring N": 1}, "most_positive_proton": {"on": "O", "ωB97M-V_charge_e": 0.435, "B3LYP-D4_bond_length_Å": 0.971}, "ωB97M-V_levels_eV": {"highest filled": -9.376, "lowest empty": 0.491}, "ωB97M-V_dipole_D": 6.69, "ωB97M-V_SMD_solvation_energy_kJ_per_mol": -325.8, "CCSD_T1_diagnostic": 0.012, "B3LYP-D4_zero_point_energy_kJ_per_mol": 415.2, "symmetry_number": 1, "searched": {"relaxations by the learned potential": 528, "constitutions ranked by DFT": 36, "forms that DFT began to relax": 12}, "other_forms": [{"form": "[Zn(C₃H₄N₂)(OH)(H₂O)₂]⁺", "spin": "singlet", "shape": "tetrahedral", "donors": {"ring N of C₃H₄N₂": 1, "H₂O": 2, "OH": 1}, "the_ligands'_movable_protons_are_on": {"ring N": 1}, "free_energy_above_it_with_no_outer_waters_kJ_per_mol": {"ωB97M-V": -3.0, "PBE0-D3(BJ)": -7.1, "r²SCAN-D4": -0.2, "LC-ωPBE-D3(BJ)": -9.7}}, {"form": "[Zn(C₃H₃N₂)(H₂O)₅]⁺", "spin": "singlet", "shape": "octahedral", "donors": {"ring N of C₃H₃N₂": 1, "H₂O": 5}, "free_energy_above_it_with_no_outer_waters_kJ_per_mol": {"ωB97M-V": 19.0, "PBE0-D3(BJ)": 23.0, "r²SCAN-D4": 18.9, "LC-ωPBE-D3(BJ)": 31.0}}], "B3LYP-D4_harmonic_wavenumbers_cm⁻¹": "26 43 67 74 103 113 119 121 129 142 148 161 184 193 197 239 253 312 352 380 406 483 489 503 578 621 658 694 704 764 863 892 933 964 1077 1101 1139 1204 1283 1374 1458 1541 1574 1580 1581 1585 3274 3284 3294 3594 3748 3753 3757 3820 3825 3831 3835", "B3LYP-D4_atoms_Å": "Zn 0.000 0.000 0.000; C -0.688 -0.291 -2.958; C -0.446 0.309 -4.167; N 0.373 1.383 -3.894; C 0.611 1.418 -2.570; N -0.021 0.413 -1.971; H -1.286 -1.170 -2.733; H -0.775 0.073 -5.176; H 1.232 2.167 -2.083; O 2.213 0.269 0.068; O -0.182 1.063 1.580; O -2.136 -0.715 -0.089; O 0.395 -2.069 0.186; H 0.742 2.044 -4.576; H 2.705 -0.280 -0.563; H 2.608 0.076 0.933; H -1.113 1.129 1.834; H -2.715 -0.124 -0.598; H -2.538 -0.756 0.794; H 1.162 -2.295 0.737; H -0.343 -2.599 0.531", "forms_compared_with_outer_waters": {"about": "Each is from its own search, and as DFT left it. Their free energies are by ωB97M-V and the learned potential's vibrations, and are unsure by about 10 kJ/mol. ", "forms": [{"form": "[Zn(C₃H₄N₂)(OH)(H₂O)₃]⁺", "spin": "singlet", "shape": "trigonal bipyramidal", "donors": {"ring N of C₃H₄N₂": 1, "H₂O": 3, "OH": 1}, "the_ligands'_movable_protons_are_on": {"ring N": 1}, "free_energy_kJ_per_mol": 0}, {"form": "[Zn(C₃H₄N₂)(OH)(H₂O)₂]⁺", "spin": "singlet", "shape": "tetrahedral", "donors": {"ring N of C₃H₄N₂": 1, "H₂O": 2, "OH": 1}, "the_ligands'_movable_protons_are_on": {"ring N": 1}, "free_energy_kJ_per_mol": 4}, {"form": "[Zn(C₃H₄N₂)(OH)(H₂O)₄]⁺", "spin": "singlet", "shape": "octahedral", "donors": {"ring N of C₃H₄N₂": 1, "H₂O": 4, "OH": 1}, "the_ligands'_movable_protons_are_on": {"ring N": 1}, "free_energy_kJ_per_mol": 4}, {"form": "[Zn(C₃H₃N₂)(H₂O)₅]⁺", "spin": "singlet", "shape": "octahedral", "donors": {"ring N of C₃H₃N₂": 1, "H₂O": 5}, "free_energy_kJ_per_mol": 13}]}, "its_clusters_with_outer_waters": [{"hydrogen_bonds_given_to_the_outer_waters": 7, "hydrogen_bonds_taken_from_them": 3, "ωB97M-V_charge_on_them_e": 0.17, "B3LYP-D4_bonds_to_the_centre_Å": {"ring N of C₃H₄N₂": [2.026], "OH": [1.954], "H₂O": [2.069, 2.149, 2.319]}, "ωB97M-V_chemical_potential_less_that_with_no_outer_waters_kJ_per_mol": -24.8}], "the_first_cluster's_B3LYP-D4_atoms_Å": "Zn 0.000 0.000 0.000; C -1.007 -0.302 -2.874; C -0.816 0.238 -4.122; N 0.008 1.325 -3.943; C 0.300 1.422 -2.634; N -0.300 0.448 -1.953; H -1.592 -1.170 -2.579; H -1.186 -0.054 -5.101; H 0.949 2.187 -2.216; O 2.064 0.559 -0.215; O -0.103 0.890 1.737; O -2.267 -0.476 0.104; O 0.422 -2.018 0.169; H 0.417 1.933 -4.677; H 2.466 0.355 -1.091; H 2.729 0.241 0.445; H -1.020 1.060 1.997; H -2.801 -0.083 -0.603; H -2.645 -0.135 0.956; H 1.130 -2.200 0.838; H -0.374 -2.514 0.495; O -1.917 -3.081 1.053; H -2.301 -2.298 0.605; H -1.900 -2.810 2.000; O 3.738 1.587 3.364; H 2.927 2.060 3.036; H 3.499 1.252 4.241; O -3.006 0.286 2.586; H -2.702 -0.526 3.060; H -3.945 0.383 2.803; O -1.819 -1.974 3.610; H -2.051 -2.406 4.445; H -0.909 -1.597 3.733; O 0.611 -0.784 3.590; H 0.930 -0.290 4.360; H 0.367 -0.093 2.881; O 3.452 0.043 -2.542; H 4.256 -0.199 -2.011; H 3.203 -0.757 -3.029; O 2.244 -2.352 2.171; H 1.687 -1.845 2.823; H 2.406 -3.223 2.563; O 3.994 -0.368 1.480; H 3.496 -1.157 1.797; H 3.958 0.298 2.213; O 1.544 2.953 -5.656; H 1.698 2.596 -6.544; H 2.361 2.731 -5.143; O 1.570 2.832 2.310; H 1.124 3.434 2.924; H 0.889 2.121 2.091; O 3.664 2.358 -4.025; H 4.548 2.365 -4.420; H 3.610 1.506 -3.527; O 5.496 -0.415 -0.819; H 5.975 -1.256 -0.870; H 5.021 -0.437 0.047"}], "run_times": ["a search by a learned potential (OrbMol-v2, with a cheap continuum), with single points by B3LYP-D4 in C-PCM water in PySCF, 4 runs (3 to 24 atoms): 18 to 708 s each on 8 vCPUs (AMD EPYC).", "relaxation of the likeliest forms by B3LYP-D4 in C-PCM water, in PySCF, 4 runs (19 to 24 atoms): 158 to 1,011 s each on 8 vCPUs (AMD EPYC, Intel Xeon).", "a search by a learned potential (OrbMol-v2, with a cheap continuum), with single points and forces by B3LYP-D4 in C-PCM water in PySCF, 3 runs (19 to 24 atoms): 164 to 539 s each on 8 vCPUs (AMD EPYC).", "relaxation of the likeliest forms by B3LYP-D4 in C-PCM water, in PySCF, 2 runs (3 to 8 atoms): 17 to 31 s each on 4 vCPUs (AMD EPYC).", "vibrations by B3LYP-D4 in C-PCM water, in PySCF, 2 runs (3 to 8 atoms): 5 to 59 s each on 4 vCPUs (AMD EPYC).", "def2-TZVPD single points in PySCF, in four functionals in SMD water, and in ωB97M-V also in C-PCM and a vacuum, 12 runs (3 to 24 atoms): 11 to 804 s each on 4 vCPUs (AMD EPYC).", "vibrations by B3LYP-D4 in C-PCM water, in PySCF, 5 runs (16 to 24 atoms): 155 to 648 s each on 16 vCPUs (AMD EPYC).", "a search of outer waters by a learned potential (OrbMol-v2, with a cheap continuum), 10 runs (44 to 60 atoms): 441 to 1,829 s each on 32 vCPUs (AMD EPYC, Intel Xeon).", "relaxation with outer waters by B3LYP-D4 in C-PCM water, in PySCF, 10 runs (44 to 60 atoms): 346 to 1,311 s each on 16 vCPUs (AMD EPYC, Intel Xeon).", "vibrations with outer waters by B3LYP-D4 in C-PCM water, in PySCF, 12 runs (44 to 57 atoms): 1,259 to 2,474 s each on 32 vCPUs (AMD EPYC, Intel Xeon).", "def2-TZVPD single points in PySCF, in three functionals in SMD water, 7 runs (44 to 55 atoms): 520 to 1,275 s each on 16 vCPUs (AMD EPYC, Intel Xeon).", "a search for forms with more bound waters by a learned potential (OrbMol-v2, with a cheap continuum), with single points by B3LYP-D4 in C-PCM water in PySCF (24 atoms): 73 s on 8 vCPUs (AMD EPYC).", "def2-TZVPD single points in PySCF, in three functionals in SMD water, 3 runs (57 to 60 atoms): 831 to 870 s each on 32 vCPUs (AMD EPYC)."]}